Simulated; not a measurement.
{"formula": "CeNiIn4", "space_group": "Cmcm", "property": "Bader charges", "method": {"name": "r²SCAN, with Bader's analysis of the density", "program": "our DFT code", "known_error": "In our tests on over 100 crystals, our DFT code's and VASP's mean charges of an element differed by 0.01 e in the median, and by about 0.3 e at most, in perchlorates, where our DFT code's match a calculation with all the electrons."}, "notes": ["Sites are numbered by element in the order of the structure's list, and are given only where an element's atoms differ by 0.05 e or more.", "A Bader charge is not an oxidation state: in a salt it's usually smaller, and in an alloy it also counts how the atoms share the space.", "Our own script averages the atoms' charges, and gives any maximum of the density on a bond between two like atoms of a non-metal or metalloid to those atoms.", "Electrons between the atoms, as in an electride, count as an atom's unless the density has a maximum there.", "The remaining notes are on the crystal's structure and ground state.", "r²SCAN leaves the 4f electron of trivalent Ce at the Fermi level, which can make an insulator a metal. A partly filled 4f shell has several states in r²SCAN, and a calculation can end in one that is up to 0.1 eV per atom above the lowest.", "r²SCAN can give a metal moments that are too large, or that the real one lacks, and can choose the wrong order."], "caution": "The crystal's structure or ground state is in some doubt; see the notes after the results.", "structure": {"cell": {"a": 4.469, "b": 16.917, "c": 7.18}, "sites": [["Ce", "4c", 0, 0.3842, 0.25], ["Ni", "4c", 0, 0.7253, 0.25], ["In", "4a", 0, 0, 0], ["In", "4c", 0, 0.5761, 0.25], ["In", "8f", 0, 0.1894, 0.0473]], "relaxed_in": "r²SCAN", "starting_structure": "a calculated one from the Materials Project"}, "values": {"mean_charges_e": {"Ce": 1.35, "Ni": -0.65, "In": -0.17}, "charges_of_unlike_sites_e": {"In1": -0.37, "In2": -0.18, "In3": -0.07}, "mean_basin_volumes_Å3": {"Ce": 23.2, "Ni": 16.5, "In": 24.0}}, "ground_state": {"method": "r²SCAN", "program": "our DFT code", "energy_above_hull_meV_per_atom": 0, "magnetic_order": "antiferromagnetic", "kind_of_order_is_decided_in_this_method": false}, "notes_on_the_results": {"notes": ["The remaining notes are on the crystal's structure and ground state.", "The magnetic order is undecided, since the lowest states are too close to rank with confidence."]}, "run_times": {"this_property": ["Our DFT code, r²SCAN single point with Bader charges (24 atoms, 200 k-points, spin-polarised): 3.4 min on 16 vCPUs (AMD EPYC)."]}}